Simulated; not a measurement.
{"formula": "Ca2ZrSnO6", "space_group": "R3", "property": "phonon spectrum", "method": {"name": "harmonic phonons by finite displacements in r²SCAN", "program": "The DFT code for the forces and phonopy 4.13 for the interpolation, with our own scripts for the force constants and sums", "known_error": "In our tests of r²SCAN on insulators without moments, the highest optical frequency at Γ, without any longitudinal shift, was typically 1.3% from the measured one (91 crystals) and the entropy at 298 K 1.2% (62), with nine in ten within about 6 and 4%, but one soft polar mode was 30% too low."}, "notes": ["The force constants are from frozen waves at 4 distinct wavevectors, on a superlattice that is at least 11 Å across.", "The LO–TO splitting is from Born charges and ε∞ found by perturbation theory with r²SCAN.", "The optical frequencies at Γ are without the shift of the longitudinal modes.", "The sums over the modes are given whether or not the crystal survives to each temperature, and leave out anharmonicity and thermal expansion.", "An instability between the calculated wavevectors could be missed, as could a weak one to a uniform strain.", "The Debye temperature is that of a Debye spectrum with the same mean frequency, and can lie far from the usual one, which rests on the sound waves.", "The dispersion's lines are in the reciprocal axes of the conventional cell, and run from Γ up to the wave that doubles the primitive cell. A point with * is interpolated, which is least sure for the lowest branches, and can make a real mode imaginary. At ζ = 0 the longitudinal modes have their shift for that direction.", "Wavevectors q are in the reciprocal axes of the conventional cell.", "The values leave out spin–orbit coupling.", "The remaining notes are on the crystal's structure and ground state.", "The gap in r²SCAN is typically 20 to 30% too narrow, by our tests."], "values": {"has_imaginary_modes": false, "highest_frequency_cm-1": 760, "optical_frequencies_at_gamma_cm-1": [168, 173, 173, 176, 208, 208, 239, 239, 246, 246, 255, 290, 295, 295, 325, 343, 343, 353, 421, 432, 432, 532, 532, 567, 590, 590, 759], "highest_longitudinal_frequency_at_gamma_cm-1": 760, "frequencies_at_zone_boundary_cm-1": {"q = (0, 1/2, 1)": [95, 108, 134, 136, 153, 161, 174, 198, 201, 216, 236, 244, 262, 265, 287, 299, 325, 362, 364, 368, 394, 404, 461, 476, 541, 563, 573, 582, 711, 740], "q = (1/2, 0, 1/2)": [97, 102, 126, 126, 157, 163, 189, 201, 205, 214, 238, 248, 272, 272, 284, 293, 328, 338, 350, 356, 393, 396, 469, 474, 500, 521, 590, 603, 731, 755], "q = (0, 0, 3/2)": [126, 126, 128, 128, 132, 137, 215, 232, 232, 242, 246, 246, 275, 275, 288, 288, 308, 340, 384, 384, 394, 394, 435, 444, 509, 509, 602, 602, 727, 754]}, "dispersion_cm-1": {"(ζ, 0, 0)": {"ζ = 0": [0, 0, 0, 168, 173, 174, 176, 208, 211, 239, 245, 246, 255, 264, 290, 295, 297, 325, 343, 353, 421, 430, 432, 476, 532, 542, 567, 590, 731, 759], "ζ = 3/4*": [101, 105, 134, 142, 147, 164, 191, 203, 211, 223, 228, 264, 269, 283, 293, 296, 316, 342, 357, 364, 391, 408, 454, 463, 510, 545, 569, 607, 725, 750], "ζ = 3/2": [95, 108, 134, 136, 153, 161, 174, 198, 201, 216, 236, 244, 262, 265, 287, 299, 325, 362, 364, 368, 394, 404, 461, 476, 541, 563, 573, 582, 711, 740]}, "(ζ, ζ, 0)": {"ζ = 0": [0, 0, 0, 168, 173, 174, 176, 208, 211, 239, 245, 246, 255, 264, 290, 295, 297, 325, 343, 353, 421, 430, 432, 476, 532, 542, 567, 590, 731, 759], "ζ = 1/3*": [108, 113, 126, 133, 141, 153, 165, 192, 215, 230, 235, 246, 267, 278, 292, 303, 321, 346, 356, 365, 390, 392, 469, 475, 514, 558, 571, 593, 725, 745], "ζ = 1/2": [95, 108, 134, 136, 153, 161, 174, 198, 201, 216, 236, 244, 262, 265, 287, 299, 325, 362, 364, 368, 394, 404, 461, 476, 541, 563, 573, 582, 711, 740]}, "(0, 0, ζ)": {"ζ = 0": [0, 0, 0, 168, 173, 173, 204, 208, 208, 239, 239, 246, 246, 290, 295, 295, 319, 343, 343, 353, 406, 426, 432, 432, 532, 532, 590, 590, 720, 760], "ζ = 3/4*": [74, 74, 112, 151, 152, 160, 193, 223, 230, 243, 244, 254, 255, 271, 294, 296, 312, 348, 349, 357, 421, 421, 422, 436, 512, 526, 592, 602, 723, 758], "ζ = 3/2": [126, 126, 128, 128, 132, 137, 215, 232, 232, 242, 246, 246, 275, 275, 288, 288, 308, 340, 384, 384, 394, 394, 435, 444, 509, 509, 602, 602, 727, 754]}}, "density_of_states": {"bin_width_cm-1": 40, "percent_of_modes": [0, 1, 6, 11, 8, 11, 8, 10, 8, 7, 3, 6, 2, 4, 6, 1, 0, 1, 6]}, "mean_frequency_cm-1": 334, "mean_frequency_by_element_cm-1": {"Ca": 212, "Zr": 236, "Sn": 217, "O": 410}, "debye_temperature_of_the_mean_frequency_K": 640, "widest_gap_cm-1": 104, "branch_groups": [{"branches": 24, "range_cm-1": [0, 478], "kinetic_energy_percent": {"O": 51, "Ca": 25, "Sn": 12, "Zr": 12}}, {"branches": 4, "range_cm-1": [500, 607], "kinetic_energy_percent": {"O": 96}}, {"branches": 1, "range_cm-1": [711, 731], "kinetic_energy_percent": {"O": 93}}, {"branches": 1, "range_cm-1": [740, 760], "kinetic_energy_percent": {"O": 97}}], "zero_point_energy_meV_per_atom": 62.1, "vibrational_free_energy_meV_per_atom": {"50 K": 62, "100 K": 61, "200 K": 52, "298 K": 35, "600 K": -52, "1000 K": -225}, "vibrational_entropy_J_per_K_mol_atoms": {"50 K": 0.8, "100 K": 4.2, "200 K": 12.5, "298 K": 19.7, "600 K": 35.0, "1000 K": 47.2}, "isochoric_heat_capacity_J_per_K_mol_atoms": {"50 K": 2.4, "100 K": 8.0, "200 K": 16.0, "298 K": 19.7, "600 K": 23.4, "1000 K": 24.3}, "isochoric_specific_heat_at_298_K_J_per_g_K": 0.511, "mean_on_site_force_constant_N_per_m": {"Ca": 125, "Zr": 374, "Sn": 427, "O": 187}, "rms_displacement_along_one_axis_at_298_K_Å": {"Ca": 0.083, "Zr": 0.058, "Sn": 0.055, "O": 0.082}, "rms_displacement_along_one_axis_at_0_K_Å": {"Ca": 0.048, "Zr": 0.032, "Sn": 0.029, "O": 0.057}, "rms_displacement_by_axis_at_298_K_Å": {"Ca": {"c": 0.093, "perpendicular to c": 0.077}, "Zr": {"c": 0.06, "perpendicular to c": 0.057}, "Sn": {"c": 0.057, "perpendicular to c": 0.054}, "O": {"c": 0.088, "perpendicular to c": 0.079}}}, "structure": {"cell": {"a": 5.631, "c": 14.148}, "sites": [["Ca", "3a", 0, 0, 0], ["Ca", "3a", 0, 0, 0.4991], ["Zr", "3a", 0, 0, 0.2274], ["Sn", "3a", 0, 0, 0.7259], ["O", "9b", 0.0771, 0.344, 0.799], ["O", "9b", 0.0805, 0.732, 0.3002]], "relaxed_in": "r²SCAN", "starting_structure": "a calculated one from the Alexandria database"}, "ground_state": {"method": "r²SCAN", "program": "dft", "energy_above_hull_meV_per_atom": 21, "magnetic_order": "none"}, "notes_on_the_results": {"notes": ["The zone's boundary is listed only where a wave doubles the cell. The softest mode there has 27% of its kinetic energy on Sn, 26% on O, 25% on Ca and 22% on Zr. O moves furthest.", "The remaining notes are on the crystal's structure and ground state.", "The crystal lies 21 meV per atom above another structure of this formula, one from our own calculations in space group P2_1/c."]}, "run_times": {"this_property": ["r²SCAN single point, 93 runs: from 8 s (10 atoms, 4×4×4 k-mesh) to 23 s (20 atoms, 32 k-points) on 4 vCPUs (AMD EPYC), summing to 26 min.", "r²SCAN DFPT permittivity and Born charges with their ground state (10 atoms, 4×4×4 k-mesh, further k-points of its own for the field's response): 11 s on 16 vCPUs (AMD EPYC).", "phonopy, phonon spectrum and thermal properties from given force constants (10 atoms): 5 s on 4 vCPUs (AMD EPYC).", "phonopy, phonon density of states from given force constants (10 atoms): 3 s on 4 vCPUs (AMD EPYC).", "phonopy, phonon dispersion from given force constants (10 atoms): 2 s on 4 vCPUs (AMD EPYC).", "Together these used 1.8 vCPU-hours."]}}